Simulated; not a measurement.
{"formula": "Y7RuS5", "space_group": "Cmc2_1", "property": "plasma frequency and Fermi velocity", "method": {"name": "r²SCAN", "program": "The DFT code and BoltzTraP2 26.3.1", "known_error": "In our tests on 28 metals, its plasma frequencies missed the measured ones by 13% in the median and were mostly too high, most of all in the magnets Fe and FeSn, at 1.7 and 2.6 times the measured."}, "notes": ["BoltzTraP2 interpolated the bands from 1251 irreducible k-points. The sums over the Fermi surface are at 300 K, without spin–orbit coupling. The plasma frequency is Drude's, unscreened. All electrons are taken to have one mean free path λ, which isn't calculated. Correlations that make electrons heavier are left out."], "values": {"plasma_frequency_eV": 2.41, "rms_fermi_velocity_1e5_m_per_s": 3.46, "resistivity_times_mean_free_path_1e-16_ohm_m2": 32.1, "lowest_plasma_frequency_eV": 1.02, "highest_plasma_frequency_eV": 2.92, "resistivity_times_mean_free_path_along_best_axis_1e-16_ohm_m2": 22.2, "resistivity_times_mean_free_path_along_worst_axis_1e-16_ohm_m2": 132}, "structure": {"cell": {"a": 3.855, "b": 12.867, "c": 23.615}, "sites": [["Y", "4a", 0, 0.0398, 0], ["Y", "4a", 0, 0.1312, 0.2831], ["Y", "4a", 0, 0.1446, 0.7121], ["Y", "4a", 0, 0.2984, 0.0699], ["Y", "4a", 0, 0.3107, 0.9289], ["Y", "4a", 0, 0.3989, 0.3671], ["Y", "4a", 0, 0.4176, 0.6399], ["Ru", "4a", 0, 0.308, 0.4907], ["S", "4a", 0, 0.0452, 0.3885], ["S", "4a", 0, 0.0567, 0.6076], ["S", "4a", 0, 0.218, 0.1776], ["S", "4a", 0, 0.231, 0.8196], ["S", "4a", 0, 0.4911, 0.2507]], "relaxed_in": "r²SCAN", "starting_structure": "a calculated one from the Alexandria database"}, "ground_state": {"method": "r²SCAN", "program": "dft", "energy_above_hull_meV_per_atom": 4, "magnetic_order": "none"}, "notes_on_the_results": {"notes": ["The plasma frequency is 2.92 eV along a, 2.80 along b and 1.02 along c, with a root mean square of 2.41. On their own k-mesh, these sums have 0.42 states per eV and atom at the Fermi level.", "The resistivity times λ is 22.2 × 10⁻¹⁶ Ω m² along b, 24.6 along a and 132 along c, with a harmonic mean of 32.1."]}, "run_times": {"this_property": ["r²SCAN single point with band energies, 10 runs (26 atoms, 80 k-points): from 35 s (bands at 44 k-points) to 3.4 min (bands at 531 k-points) on 16 vCPUs (AMD EPYC), summing to 24 min.", "BoltzTraP2, band interpolation and Boltzmann transport, 5 runs (26 atoms, 11 bands): from 3 s (44 irreducible k-points) to 9 s (1,251 irreducible k-points) on 4 vCPUs (Intel Xeon), summing to 22 s.", "Together these used 6.4 vCPU-hours."]}}